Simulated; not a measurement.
{"formula": "CaCrSi2O6", "space_group": "C2/c", "property": "Bader charges", "method": {"name": "r²SCAN+U (U = 1 eV on Cr), with Bader's analysis of the density", "program": "our DFT code", "known_error": "In our tests on over 100 crystals, our DFT code's and VASP's mean charges of an element differed by 0.01 e in the median, and by about 0.3 e at most, in perchlorates, where our DFT code's match a calculation with all the electrons."}, "notes": ["Sites are numbered by element in the order of the structure's list, and are given only where an element's atoms differ by 0.05 e or more.", "A Bader charge is not an oxidation state: in a salt it's usually smaller, and in an alloy it also counts how the atoms share the space.", "Our own script averages the atoms' charges, and gives any maximum of the density on a bond between two like atoms of a non-metal or metalloid to those atoms.", "The remaining notes are on the crystal's structure and ground state.", "In our tests on oxides, the gap in r²SCAN with a U missed measured ones by 0.5 eV on average, and was about as often too wide as too narrow.", "r²SCAN+U can choose the wrong magnetic order, or give one to a crystal that really has none."], "caution": "The crystal's structure or ground state is in some doubt; see the notes after the results.", "values": {"mean_charges_e": {"Ca": 1.64, "Cr": 1.54, "Si": 3.32, "O": -1.64}, "charges_of_unlike_sites_e": {"O1": -1.59, "O2": -1.61, "O3": -1.7}, "mean_basin_volumes_Å3": {"Ca": 11.9, "Cr": 9.8, "Si": 2.8, "O": 14.7}}, "structure": {"cell": {"a": 9.955, "b": 9.253, "c": 5.216, "beta": 106.08}, "sites": [["Ca", "4e", 0, 0.1978, 0.25], ["Cr", "4e", 0, 0.5946, 0.25], ["Si", "8f", 0.2145, 0.0925, 0.7749], ["O", "8f", 0.1171, 0.4044, 0.137], ["O", "8f", 0.1386, 0.2408, 0.6736], ["O", "8f", 0.1548, 0.0217, 0.0164]], "relaxed_in": "r²SCAN+U (U = 1 eV on Cr)", "starting_structure": "a calculated one from the Materials Project"}, "ground_state": {"method": "r²SCAN+U", "program": "our DFT code", "energy_above_hull_meV_per_atom": 77, "magnetic_order": "antiferromagnetic"}, "notes_on_the_results": {"notes": ["The remaining notes are on the crystal's structure and ground state.", "The lowest calculated mixture of competing phases rests on the fitted energy of Cr, with which that metal's compounds are usually off by 0.1 eV for each of its atoms, and seldom by over 0.3. Alloys and other metal-rich compounds of Cr are left out in r²SCAN+U, and one of them might lower the mixture."]}, "run_times": {"this_property": ["Our DFT code, r²SCAN+U single point with Bader charges (40 atoms, 84 k-points, spin-polarised): 81 s on 16 vCPUs (AMD EPYC)."]}}